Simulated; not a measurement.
{"formula": "CaAu4Zn9", "space_group": "I4/mcm", "property": "optical response and colour of a metal", "method": {"name": "r²SCAN", "program": "dft", "known_error": "In our tests on 21 metals, its reflectance near 633 nm missed the measured one by 4 percentage points in the median, but by 19 to 28 in copper, TiN and AuAl₂, and in an earlier test by 38 in VN."}, "notes": ["The spectrum is that of independent particles, without local fields or spin–orbit coupling. The free electrons' damping isn't calculated, but taken as 0.1 eV. The transitions between bands are smeared by 0.1 eV, and their lifetimes, which would smooth peaks and dips, are left out.", "A reflectance is a flat surface's at normal incidence, and the colour is that of its mirror reflection in daylight. They and ε are means over polarisations. The film is free-standing and has that mean ε, and the sunlight is AM1.5G. The sphere is far smaller than the wavelength, and a value for a range is a mean over photon energy.", "r²SCAN puts the filled d bands of Au too high, so any transitions from them begin too low, in a true metal by some tenths of an eV.", "The lowest plasmon is taken as the first energy at which ε₁ rises through zero with an ε₂ under 2, or under 5 if that zero is sharp. The strongest peak of energy loss can lie far higher. Over 8 eV ε₁ often grazes zero, so the plasmon can be many eV wide, and another zero could have counted. Its energy hasn't been tested against measurement."], "values": {"unscreened_plasma_energy_of_free_electrons_eV": 4.64, "least_unscreened_plasma_energy_over_polarisations_eV": 4.36, "polarisation_of_plasmon_and_onset": "none, as they are those of the mean ε", "lowest_plasmon_eV": 10.52, "interband_onset_eV": null, "reflectance_percent": {"450 nm": 64, "550 nm": 67, "633 nm": 66, "650 nm": 67}, "permittivity_at_633_nm": {"ε1": -10, "ε2": 19}, "interband_ε2": {"0.5 eV": 156, "0.75 eV": 83, "1 eV": 45, "1.25 eV": 28, "1.5 eV": 23, "2 eV": 19, "3 eV": 11, "5 eV": 4.4}, "plasmonic_quality_−ε1/ε2_at_633_nm": 0.54, "colour_CIELAB": {"L*": 85, "a*": -2, "b*": 2, "C*": 3}, "sunlight_absorbed_by_an_opaque_piece_percent": 27, "daylight_through_a_10_nm_film_percent": 21, "width_of_hyperbolic_range_eV": 0.0, "absorption_of_a_small_sphere_in_water_um2_per_um3": {"400 to 700 nm": 15, "700 to 1350 nm": 3.3}, "mean_interband_ε2_from_800_to_2500_nm": 58}, "structure": {"cell": {"a": 8.627, "c": 12.642}, "sites": [["Ca", "4a", 0, 0, 0.25], ["Au", "16l", 0.1779, 0.6779, 0.1234], ["Zn", "4d", 0, 0.5, 0], ["Zn", "16k", 0.0653, 0.1986, 0], ["Zn", "16l", 0.1193, 0.6193, 0.3198]], "relaxed_in": "r²SCAN", "starting_structure": "a guess, made by putting other elements into another crystal's structure, and relaxing or resizing it with learned potentials"}, "ground_state": {"method": "r²SCAN", "program": "dft", "energy_above_hull_meV_per_atom": 0, "magnetic_order": "none"}, "notes_on_the_results": {"notes": ["The free electrons' plasma energy is 4.64 eV (4.8 across c and 4.4 along c). With the transitions between bands, the lowest plasmon lies at 10.52 eV, where the mean ε₁ rises through zero and ε₂, with the free electrons' part, is 1.7.", "The mean ε₂ of the transitions between bands is already over 1 at 0.3 eV, the lowest energy that is looked at, so no onset is given. A clear window, in which it stays under 1 just above the plasmon, is looked for only where the plasmon lies under 5 eV.", "At 633 nm, depending on the polarisation, it reflects 69% across c and 62% along c, a contrast of 7 points.", "The absorption of a small sphere of it in water has no strong, clear peak between 0.5 and 5 eV, but rises to 117 μm² per μm³ by 5 eV. The sphere's plasmon needs ε₁ near −3.5 and a small ε₂."]}, "run_times": {"this_property": ["r²SCAN single point with independent-particle optics (28 atoms, 5×5×5 k-mesh, 345 bands, k·p interpolation between the k-points): 2.1 min on 16 vCPUs (Intel Xeon)."]}}